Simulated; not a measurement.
{"formula": "Ca2MgIr3Ga4", "space_group": "P-4m2", "property": "electric field gradients and quadrupole couplings", "method": {"name": "r²SCAN", "program": "dft", "known_error": "These runs use's own PAW data, which differ from the ground state's."}, "notes": ["The gradients are for atoms at rest. Vzz is the tensor's principal value of largest size. A coupling is the size of eQVzz/h, for the isotope's tabulated quadrupole moment Q (Stone, IAEA, INDC(NDS)-0833, 2021). A site's number counts its element's sites in the structure's order.", "Spin–orbit coupling is left out, which can move the gradients at and beside Ir. In our tests it moved some heavy elements' by next to nothing, and Bi's in Bi₂Se₃ by over half."], "caution": "Some of these results are doubtful; see the notes after them.", "values": {"sites": {"Ca": {"Vzz_1e21_V_per_m2": 2.16, "asymmetry": 0.03, "isotope": "43Ca", "quadrupole_coupling_size_MHz": 2.13, "highest_NQR_line_MHz": 0.456}, "Mg": {"Vzz_1e21_V_per_m2": 1.44, "asymmetry": 0.0, "isotope": "25Mg", "quadrupole_coupling_size_MHz": 6.95, "highest_NQR_line_MHz": 2.09}, "Ir1": {"Vzz_1e21_V_per_m2": -8.16, "asymmetry": 0.0, "Vzz_axis": "along c", "isotope": "191Ir", "quadrupole_coupling_size_MHz": 161, "highest_NQR_line_MHz": 80.5}, "Ir2": {"Vzz_1e21_V_per_m2": -12.9, "asymmetry": 0.27, "Vzz_axis": "along c (towards a neighbouring Ga)", "isotope": "191Ir", "quadrupole_coupling_size_MHz": 255, "highest_NQR_line_MHz": 129}, "Ga1": {"Vzz_1e21_V_per_m2": -2.69, "asymmetry": 0.0, "isotope": "69Ga", "quadrupole_coupling_size_MHz": 11.1, "highest_NQR_line_MHz": 5.57}, "Ga2": {"Vzz_1e21_V_per_m2": -1.75, "asymmetry": 0.0, "isotope": "69Ga", "quadrupole_coupling_size_MHz": 7.25, "highest_NQR_line_MHz": 3.63}, "Ga3": {"Vzz_1e21_V_per_m2": 9.06, "asymmetry": 0.87, "isotope": "69Ga", "quadrupole_coupling_size_MHz": 37.4, "highest_NQR_line_MHz": 21.0}}}, "structure": {"cell": {"a": 4.107, "c": 11.064}, "sites": [["Ca", "2g", 0, 0.5, 0.2653], ["Mg", "1a", 0, 0, 0], ["Ir", "1b", 0.5, 0.5, 0], ["Ir", "2g", 0, 0.5, 0.6316], ["Ga", "1c", 0.5, 0.5, 0.5], ["Ga", "1d", 0, 0, 0.5], ["Ga", "2g", 0, 0.5, 0.8548]], "relaxed_in": "r²SCAN", "starting_structure": "a calculated one from the Alexandria database"}, "ground_state": {"method": "r²SCAN", "program": "dft", "energy_above_hull_meV_per_atom": 62, "magnetic_order": "none"}, "notes_on_the_results": {"notes": ["By Löwdin's projections in the DFT code, Ir1's d orbitals hold 8.27 electrons, and dxy + dx²−y² − (dxz + dyz)/2 − dz² is +0.01, with z along the axis of Vzz; Ir2's d orbitals hold 8.23 electrons, and dxy + dx²−y² − (dxz + dyz)/2 − dz² is +0.11, with z along the axis of Vzz. These counts move charge from anions to cations, so they compare only between sites with like neighbours, and to about 0.03 electron. A positive imbalance makes Vzz more positive, but uneven p orbitals, which aren't counted, often outweigh it.", "The gradient at Ir1 and Ir2 is less sure than the known error says.", "At Ca, Mg, Ga1, Ga2 and Ga3, a coarser mesh of k-points may change the gradient by up to a quarter, or by 0.04 × 10²¹ V/m² where it is small.", "Where the asymmetry is near 1, Vzz's sign and axis say little."]}, "run_times": {"this_property": ["r²SCAN single point with electric field gradients (10 atoms, 2,000 k-points): 2.6 min on 4 vCPUs (Intel Xeon).", "r²SCAN single point with electric field gradients on a coarser k-mesh as a check (10 atoms, 968 k-points): 92 s on 4 vCPUs (Intel Xeon).", "r²SCAN single point (10 atoms, 432 k-points): 37 s on 4 vCPUs (AMD EPYC).", "Together these used 19 vCPU-minutes."]}}